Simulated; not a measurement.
{"formula": "Ba6CuAu", "space_group": "P-31c", "property": "magnetic ground state among collinear orders", "method": {"name": "r²SCAN", "program": "dft", "known_error": "On metals with no moment on V to Ni or in an f shell in our tests, it told rightly whether a magnet has a net moment or is an antiferromagnet in 4 of 7, gave moments to 7 of 18 that have no magnetic order, and made weak magnets' moments several times too large. Its competing phases and elements may have used any of our builds. Put on one zero, their energies agreed within 0.13 meV per atom in nine of ten, but about one magnetic run in fifty ended in another state."}, "notes": ["The values with spin–orbit coupling rest on a further run, with no atom moved and the spins started along c. All the others leave it out.", "The polarisation is averaged over about 0.1 eV.", "r²SCAN can give a metal moments that are too large, or that the real one lacks, and can choose the wrong order."], "caution": "Some of these results are doubtful; see the notes after them.", "structure": {"cell": {"a": 8.056, "c": 15.16}, "sites": [["Ba", "12i", 0.005, 0.3335, 0.1233], ["Cu", "2b", 0, 0, 0], ["Au", "2c", "1/3", "2/3", 0.25]], "relaxed_in": "r²SCAN", "starting_structure": "a calculated one from the Alexandria database"}, "values": {"magnetic_order": "ferromagnetic", "kind_of_order_is_decided_in_this_method": true, "net_moment_μB_per_formula_unit": 0.51, "magnetisation_T": 0.014, "spin_polarisation_at_fermi_level_percent": 16, "with_spin_orbit": {"net_spin_moment_μB_per_formula_unit": 0.52}, "without_it_on_the_same_k_points": {"net_spin_moment_μB_per_formula_unit": 0.57}, "list_of_orders_from_another_structure_or_filling": [{"order": "parallel spins with another filling of the orbitals", "energy_meV_per_magnetic_atom": -25}, {"order": "parallel spins", "energy_meV_per_magnetic_atom": 0}, {"order": "no moments", "energy_meV_per_magnetic_atom": 42}]}, "ground_state": {"method": "r²SCAN", "program": "dft", "energy_above_hull_meV_per_atom": 17}, "notes_on_the_results": {"notes": ["By their coarse meshes of k-points, the list's energies can be several meV off.", "The runs in the list of orders had another structure, spin state or filling of the orbitals than the ground state, so their energies don't measure the coupling of its spins.", "The moment lies between the atoms.", "This is the lowest state found from seven collinear starts. The list's distances and energies, per Cu or Au atom, are from rougher runs with fewer k-points, on the structure to which parallel spins first relaxed. The lowest of them is this state.", "Parallel spins gain 26 meV per Cu or Au atom by a distortion that changes the crystal's symmetry, to which an opposed start led. No other order was obtained there, so none is compared with it."]}}